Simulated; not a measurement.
{"material": "amorphous Ta₂O₅", "defect": "Pd in place of Ta", "method": "These results are calculated by density functional theory, in the hybrid HSE06 unless a key names another functional. The film is modelled by 6 periodic cells, with no surface, which were chosen from 8 for a low energy and a wide gap. First the learned potential PET-MAD-S 1.6 quenched them from the melt at about 70 K/ps, with springs to keep hot anions from pairing. r²SCAN then aged each by keeping whichever of over 100 local disturbances lowered it, and r²SCAN+rVV10 relaxed it to zero stress. Plain r²SCAN then relaxed its atoms once more. Each site is a random Ta atom of a cell. The film only relaxes about the defect, and isn't melted or annealed with it, so an impurity that was there during growth may be bonded otherwise. Our plane-wave PAW DFT code relaxed each charge at fixed volume and spin, first in r²SCAN (500 eV) from distorted starts and from the neighbouring charges' structures, and then in HSE06 (450 eV) from the best of those, at Γ. Spin–orbit coupling and zero-point motion are left out. Charged cells have Kumagai and Oba's correction, and vertical levels that of Gake et al., both in our own code, with the film's dielectric constants from perturbation theory in r²SCAN, at Γ in one to three of its cells.", "known_error": "In our tests, mostly on vacancies, H and main-group guests in oxides and nitrides, a site's thermodynamic level in HSE06 moved by 0.05 eV in VASP at the same structures (root mean square), by 0.2 in a cell four times as large, and by 0.2 with 60% more starts, which moved a mean of six sites by 0.1. Most hardly moved, and a few by 1 eV or more. Those starts moved HSE06's vertical levels by 0.4 eV, and formation energies in both HSE06 and r²SCAN by 0.2, apart from two sites in Si₃N₄. Where we compared them, HSE06's gaps of such cells lay from about 1.5 eV under measured ones (SiO₂ and AlN) to about 1 over (Nb₂O₅), so whether a level near an edge is in a real film's gap isn't settled.", "check_against_measurements": "In HSE06, eleven vertical levels in amorphous oxides were 0.9 eV from measured absorption, photoemission and detrapping energies (root mean square), which misses our bar of 0.6, though an absorption also has the attraction that these leave out. The error in a change was 1.2 eV, against 2.1 for predicting none. HSE06's thermodynamic levels in two silicate glasses failed against redox potentials in melts: under 80% of pairs were in order, and changes were worse than predicting none. A melt compensates each charge and these cells don't, and the errors follow the defect's charge, by about 1 eV for each unit.", "definitions": "A level is the Fermi level at which two relaxed charges are equal in energy, whatever barrier lies between them. A vertical level keeps the atoms of its first charge, and has no attraction between electron and hole. Each method's edges are its own highest filled and lowest empty levels of the same cell with nothing added. They can be tail states, and they and the film's own traps can lie on the miscoordinated atoms that a fast quench leaves. U is the level at which a charge gains an electron less that at which it loses one. It is given only at sites where every carrier is on or beside the defect, and the spin on the Pd changes in both steps with no bond between anions made or broken, so its mean needn't be the difference of the mean levels. A carrier counts as spread if under about half of it lies in a sphere of 15 atoms' volume. So small a cell can't hold a shallow, hydrogen-like state. A state with no unpaired electron is spin-restricted. Each method has its own state of each charge, which is the lowest that it found, except that one with a spread carrier has to be 0.7 eV lower to count, and one with a carrier trapped elsewhere 0.5 eV. Charges that weren't tried can be lower, as the film itself can trap further carriers. A bond is any contact within 0.45 Å of the covalent radii's sum that no third atom bridges at over 80°. Formation energies have the Fermi level at the method's own valence edge, and exchange atoms with fcc Pd and bcc Ta. They leave out what the glass itself gained, where undoing the defect shows a gain. If the Pd held all the change, its formal valence would be the charge plus 5. An atom's spin or share is that in its Voronoi cell.", "charges_tried": ["0", "−1", "−2", "−3", "−4"], "charges_left_out_as_too_large_for_the_cell": ["−5"], "site": "1 of 6", "place_angstrom": [4.61, 0.02, 3.74], "bonds_of_the_Ta_that_was_there_in_r2scan": "O at 1.90, O at 1.90, O at 1.92, O at 2.00, O at 2.05, O at 2.11 Å", "the_host_cells_atoms_by_number_of_bonds_in_r2scan": {"O": {"2": 53, "3": 22}, "Ta": {"5": 9, "6": 20, "7": 1}}, "structure_before_relaxing_made_from_the_r2scan_host": {"lattice_angstrom": [[11.413, -0.349, -0.217], [-0.349, 11.32, 0.13], [-0.217, 0.13, 11.125]], "positions_angstrom": {"O1": [8.39, 8.03, 9.64], "O2": [5.21, 3.06, 1.51], "O3": [7.69, 10.3, 8.72], "O4": [4.25, 1.83, 8.13], "O5": [6.27, 1.08, 4.28], "O6": [5.85, 6.81, 9.1], "O7": [4.13, 5.44, 6.31], "O8": [10.69, 1.02, 4.06], "O9": [8.63, 0.53, 6.04], "O10": [5.92, 9.08, 10.5], "O11": [3.2, 9.25, 10.87], "O12": [-0.06, 3.34, 7.17], "O13": [9.57, 10.36, 0.02], "O14": [6.86, 10.73, 1.04], "O15": [0.57, 10.47, 2.25], "O16": [1.5, 1.7, 1.94], "O17": [8.65, 8.27, 1.44], "O18": [6.28, 3.87, 9.94], "O19": [6.14, 5.51, 0.68], "O20": [3.11, 7.39, 8.04], "O21": [9.28, 5.94, 2.8], "O22": [1.87, -0.03, 10.65], "O23": [9.98, 3.54, 9.46], "O24": [7.25, 4.32, 3.04], "O25": [9.88, 3.52, 2.8], "O26": [8.43, 2.85, 4.96], "O27": [3.79, 1.83, 3.54], "O28": [4.26, 0.06, 5.82], "O29": [0.79, 9.4, 8.11], "O30": [2.76, 4.32, 2.14], "O31": [4.85, 0.27, 10.2], "O32": [7.99, 2.65, 7.74], "O33": [5.07, 8.6, 1.82], "O34": [8.62, 4.3, 0.26], "O35": [10.56, 4.83, 5.13], "O36": [10.38, 7.06, 7.51], "O37": [-0.1, 9.56, 10.89], "O38": [4.64, -0.11, 1.82], "O39": [7.36, 7.9, 7.12], "O40": [9.51, 7.58, 5.26], "O41": [2.03, 5.76, 4.74], "O42": [10.84, 8.05, 3.03], "O43": [1.51, 5.67, 7.2], "O44": [3.31, 2.27, -0.01], "O45": [3.38, 6.04, 10.67], "O46": [-0.06, 10.22, 5.11], "O47": [5.37, 9.81, 4.08], "O48": [7.79, 2.05, 1.37], "O49": [1.08, 4.5, 9.56], "O50": [0.58, 5.94, 2.25], "O51": [5.66, 3.14, 6.14], "O52": [4.26, 6.37, 3.05], "O53": [8.23, 5.36, 8.29], "O54": [10.3, 0.76, 1.53], "O55": [6.51, 0.71, 7.27], "O56": [1.75, 1.97, 8.68], "O57": [1.31, 8.18, 5.63], "O58": [0.87, 3.44, 4.14], "O59": [4.16, 7.89, 5.22], "O60": [0.0, 1.75, 10.65], "O61": [-0.08, 3.71, 1.16], "O62": [7.08, 7.5, 3.71], "O63": [2.76, 10.75, 8.67], "O64": [1.24, 7.51, 9.92], "O65": [10.34, 6.47, 0.13], "O66": [8.16, 1.45, 9.95], "O67": [2.15, 7.98, 2.87], "O68": [8.76, 9.84, 3.85], "O69": [7.89, 5.47, 5.55], "O70": [9.85, 9.88, 6.76], "O71": [5.2, 9.53, 7.87], "O72": [10.32, 0.97, 8.2], "O73": [2.59, 10.44, 4.03], "O74": [3.85, 4.58, 8.75], "O75": [2.52, 3.27, 6.22], "Ta76": [1.1, 9.34, 3.69], "Ta77": [3.37, 2.61, 1.91], "Ta78": [1.64, 9.44, 9.86], "Ta79": [-0.04, 2.52, 2.77], "Ta80": [3.16, 1.22, 9.7], "Ta81": [8.88, 4.51, 4.22], "Ta82": [5.29, 7.96, 3.55], "Ta83": [5.01, 10.03, 0.52], "Ta84": [5.13, 5.49, 10.12], "Ta85": [-0.27, 8.85, 6.7], "Ta86": [9.63, 10.88, 5.09], "Ta87": [9.72, 8.22, -0.1], "Ta88": [4.08, 3.7, 7.03], "Ta89": [6.92, 3.82, 1.33], "Ta90": [2.92, 6.97, 6.23], "Ta91": [0.11, 2.85, 9.08], "Ta92": [0.8, 4.33, 5.88], "Ta93": [10.36, 4.92, 1.32], "Ta94": [4.39, 11.24, 7.65], "Ta95": [8.16, 3.8, 9.28], "Ta96": [2.38, 6.06, 2.94], "Ta97": [8.63, 6.63, 6.84], "Ta98": [8.56, 0.57, 0.56], "Ta99": [8.53, 0.69, 8.09], "Ta100": [6.61, 8.67, 8.83], "Ta101": [0.32, 0.05, 0.55], "Ta102": [9.0, 7.9, 3.32], "Ta103": [2.12, 6.02, 9.21], "Ta104": [7.01, 1.89, 5.72], "Pd105": [4.61, 0.02, 3.74]}}, "gap_in_hse06_ev": 4.85, "gap_in_r2scan_ev": 3.75, "levels": [{"charges": "0/−1", "above_valence_edge_in_hse06_ev": 1.58, "below_conduction_edge_in_hse06_ev": 3.27, "above_valence_edge_in_r2scan_ev": 0.93, "notes_on_hse06": ["Here the spin changes on the atoms beside the Pd, and hardly on the Pd itself."]}, {"charges": "−1/−2", "above_valence_edge_in_hse06_ev": 2.65, "below_conduction_edge_in_hse06_ev": 2.2, "above_valence_edge_in_r2scan_ev": 2.06}, {"charges": "−2/−3", "above_valence_edge_in_hse06_ev": 3.05, "below_conduction_edge_in_hse06_ev": 1.8, "above_valence_edge_in_r2scan_ev": 2.41}, {"charges": "−3/−4", "above_valence_edge_in_hse06_ev": 4.77, "below_conduction_edge_in_hse06_ev": 0.08, "above_valence_edge_in_r2scan_ev": 3.87}], "vertical_levels": [{"from_charge": "0", "to_charge": "−1", "above_valence_edge_in_hse06_ev": 2.91, "below_conduction_edge_in_hse06_ev": 1.94}, {"from_charge": "−1", "to_charge": "0", "above_valence_edge_in_hse06_ev": 0.31, "below_conduction_edge_in_hse06_ev": 4.55}, {"from_charge": "−1", "to_charge": "−2", "above_valence_edge_in_hse06_ev": 4.24, "below_conduction_edge_in_hse06_ev": 0.62}, {"from_charge": "−2", "to_charge": "−1", "above_valence_edge_in_hse06_ev": 0.72, "below_conduction_edge_in_hse06_ev": 4.13}, {"from_charge": "−2", "to_charge": "−3", "above_valence_edge_in_hse06_ev": 4.09, "below_conduction_edge_in_hse06_ev": 0.76}, {"from_charge": "−3", "to_charge": "−2", "above_valence_edge_in_hse06_ev": 1.92, "below_conduction_edge_in_hse06_ev": 2.93}, {"from_charge": "−4", "to_charge": "−3", "above_valence_edge_in_hse06_ev": 2.88, "below_conduction_edge_in_hse06_ev": 1.97}], "u_by_charge_in_hse06_ev": {"−2": 0.4, "−3": 1.72}, "states_in_hse06": [{"charge": "0", "unpaired_electrons": 1, "carriers": "on or beside the defect", "lowest_of_the_charges_tried_at_fermi_levels": "below 1.58 eV", "formation_energy_in_r2scan_ev": 11.22, "bonds_of_the_added_Pd": "O at 1.89, O at 1.92, O at 1.94, O at 1.96, O at 1.98, O at 1.99 Å", "atoms_with_most_spin": [{"atom": "O47", "spin": 0.86, "from_the_added_atom_angstrom": 1.9, "bonds": "Pd at 1.94, Ta at 2.08 Å"}], "other_minima": [{"uncorrected_energy_over_this_in_hse06_ev": 0.65, "unpaired_electrons": 1}], "unpaired_electrons_tried_in_either_method": [1, 3, 5], "starts": {"HSE06": 3, "r²SCAN": 11}, "largest_force_ev_per_angstrom": 0.025, "relaxed_positions_of_atoms_that_moved_over_0.15_angstrom": {"O27": [3.66, 1.71, 3.62], "O30": [2.8, 4.18, 2.24], "O33": [5.08, 8.75, 1.95], "O38": [4.63, 0.06, 1.88], "O73": [2.63, 10.37, 3.88], "Ta77": [3.4, 2.47, 1.95], "Ta83": [4.99, 10.19, 0.62]}}, {"charge": "−1", "unpaired_electrons": 0, "carriers": "on or beside the defect", "lowest_of_the_charges_tried_at_fermi_levels": "above 1.58 eV and below 2.65 eV", "formation_energy_in_r2scan_ev": 12.15, "correction_included_in_hse06_ev": 0.09, "bonds_of_the_added_Pd": "O at 1.89, O at 1.93, O at 1.95, O at 1.96, O at 1.98, O at 1.99 Å", "other_minima": [{"uncorrected_energy_over_this_in_hse06_ev": 0.81, "unpaired_electrons": 2}], "unpaired_electrons_tried_in_either_method": [0, 2, 4], "starts": {"HSE06": 2, "r²SCAN": 14}, "largest_force_ev_per_angstrom": 0.018, "relaxed_positions_of_atoms_that_moved_over_0.15_angstrom": {"O27": [3.66, 1.73, 3.59], "O73": [2.66, 10.35, 3.89], "Ta83": [4.99, 10.11, 0.65]}}, {"charge": "−2", "unpaired_electrons": 1, "carriers": "on or beside the defect", "lowest_of_the_charges_tried_at_fermi_levels": "above 2.65 eV and below 3.05 eV", "formation_energy_in_r2scan_ev": 14.21, "correction_included_in_hse06_ev": 0.3, "bonds_of_the_added_Pd": "O at 1.94, O at 1.94, O at 1.95, O at 1.97, O at 2.09 Å", "atoms_with_most_spin": [{"atom": "Pd105", "spin": 0.69}, {"atom": "O28", "spin": 0.17, "from_the_added_atom_angstrom": 2.1, "bonds": "Ta at 1.78, Pd at 2.09 Å"}], "other_minima": [{"uncorrected_energy_over_this_in_hse06_ev": 0.08, "unpaired_electrons": 1}], "unpaired_electrons_tried_in_either_method": [1, 3], "starts": {"HSE06": 2, "r²SCAN": 12}, "largest_force_ev_per_angstrom": 0.049, "relaxed_positions_of_atoms_that_moved_over_0.15_angstrom": {"O2": [5.32, 2.94, 1.54], "O14": [6.71, 10.91, 1.04], "O27": [3.75, 1.63, 3.42], "O28": [4.12, 0.17, 6.01], "O30": [2.92, 4.18, 2.24], "O31": [5.04, 0.22, 9.81], "O33": [4.88, 9.09, 2.01], "O38": [4.13, 0.41, 0.84], "O44": [3.39, 2.63, -0.18], "O47": [5.5, 9.82, 4.44], "O50": [0.67, 5.84, 2.15], "O52": [4.26, 6.57, 2.91], "O56": [1.8, 1.9, 8.89], "O67": [2.02, 7.86, 2.85], "O73": [2.75, 10.26, 3.93], "Ta77": [3.47, 2.42, 1.81], "Ta80": [3.29, 1.19, 9.99], "Ta82": [5.29, 8.17, 3.65], "Ta83": [4.91, 10.18, 0.49], "Ta94": [4.36, 11.26, 7.8], "Ta96": [2.49, 5.97, 2.89], "Pd105": [4.69, 0.03, 4.0]}}, {"charge": "−3", "unpaired_electrons": 0, "carriers": "on or beside the defect", "lowest_of_the_charges_tried_at_fermi_levels": "above 3.05 eV and below 4.77 eV", "formation_energy_in_r2scan_ev": 16.62, "correction_included_in_hse06_ev": 0.71, "bonds_of_the_added_Pd": "O at 1.96, O at 1.96, O at 1.98, O at 1.99 Å", "other_minima": [{"uncorrected_energy_over_this_in_hse06_ev": 0.73, "unpaired_electrons": 2}], "unpaired_electrons_tried_in_either_method": [0, 2], "starts": {"HSE06": 2, "r²SCAN": 14}, "largest_force_ev_per_angstrom": 0.023, "relaxed_positions_of_atoms_that_moved_over_0.15_angstrom": {"O4": [4.21, 1.91, 8.26], "O5": [6.41, 1.15, 4.08], "O13": [9.48, 10.33, 0.15], "O14": [6.7, 10.9, 1.04], "O27": [3.78, 1.66, 3.38], "O28": [3.81, 0.09, 6.18], "O30": [2.87, 4.19, 2.22], "O31": [5.03, 0.2, 9.83], "O33": [4.93, 8.98, 1.97], "O38": [4.09, 0.41, 0.82], "O44": [3.36, 2.63, -0.21], "O47": [5.56, 9.81, 4.36], "O50": [0.65, 5.85, 2.14], "O52": [4.25, 6.53, 2.93], "O55": [6.46, 0.67, 7.14], "O56": [1.76, 1.86, 8.88], "O60": [-0.18, 1.7, 10.64], "O63": [2.66, 10.75, 8.81], "O67": [2.02, 7.86, 2.84], "O73": [2.78, 10.26, 3.88], "Ta76": [1.26, 9.34, 3.71], "Ta77": [3.44, 2.43, 1.8], "Ta80": [3.28, 1.17, 10.0], "Ta82": [5.33, 8.17, 3.66], "Ta83": [4.88, 10.17, 0.52], "Ta88": [4.07, 3.56, 7.09], "Ta96": [2.49, 5.98, 2.89], "Pd105": [4.77, 0.05, 3.86]}}, {"charge": "−4", "unpaired_electrons": 1, "carriers": "on or beside the defect", "lowest_of_the_charges_tried_at_fermi_levels": "above 4.77 eV", "formation_energy_in_r2scan_ev": 20.49, "correction_included_in_hse06_ev": 1.15, "bonds_of_the_added_Pd": "O at 2.09, O at 2.12, O at 2.17, O at 2.19 Å", "atoms_with_most_spin": [{"atom": "Pd105", "spin": 0.75}], "other_minima": [{"uncorrected_energy_over_this_in_hse06_ev": 0.73, "unpaired_electrons": 3, "carriers": "some trapped elsewhere in the film"}], "unpaired_electrons_tried_in_either_method": [1, 3], "starts": {"HSE06": 3, "r²SCAN": 12}, "largest_force_ev_per_angstrom": 0.033, "relaxed_positions_of_atoms_that_moved_over_0.15_angstrom": {"O1": [8.35, 8.17, 9.87], "O2": [5.39, 2.85, 1.53], "O5": [6.76, 1.3, 3.8], "O10": [5.78, 9.15, 10.6], "O11": [3.12, 9.31, 11.03], "O13": [9.48, 10.29, 0.26], "O14": [6.72, 11.01, 0.98], "O15": [0.89, 10.57, 2.34], "O17": [8.11, 7.99, 1.4], "O19": [6.01, 5.38, 0.72], "O26": [8.36, 2.99, 5.16], "O28": [3.73, -0.2, 6.19], "O30": [3.03, 4.23, 2.24], "O31": [5.02, 0.26, 9.85], "O32": [7.88, 2.68, 7.85], "O33": [5.0, 9.35, 2.14], "O38": [4.08, 0.49, 0.87], "O39": [7.45, 7.97, 7.26], "O42": [10.34, 8.44, 2.26], "O44": [3.44, 2.69, -0.23], "O46": [-0.02, 10.13, 4.97], "O47": [5.84, 9.96, 4.8], "O48": [8.07, 2.16, 1.36], "O50": [0.67, 5.66, 2.04], "O51": [5.59, 3.01, 6.04], "O52": [4.03, 6.84, 3.0], "O54": [10.36, 0.67, 1.66], "O56": [1.73, 1.86, 8.91], "O59": [4.29, 7.86, 5.47], "O60": [-0.22, 1.58, 10.65], "O61": [-0.35, 3.56, 1.11], "O62": [6.91, 7.75, 3.69], "O63": [2.69, 10.7, 8.86], "O67": [1.56, 7.74, 2.84], "O69": [7.87, 5.66, 5.44], "O73": [3.12, 9.65, 3.91], "Ta76": [1.38, 9.33, 3.7], "Ta77": [3.52, 2.39, 1.87], "Ta80": [3.27, 1.23, 10.0], "Ta82": [5.2, 8.57, 3.89], "Ta83": [4.89, 10.24, 0.53], "Ta87": [9.59, 8.21, 0.28], "Ta88": [4.1, 3.53, 7.06], "Ta90": [3.01, 6.82, 6.25], "Ta94": [4.33, 11.17, 7.8], "Ta96": [2.46, 5.94, 2.9], "Ta99": [8.39, 0.75, 8.06], "Ta100": [6.61, 8.7, 9.01], "Ta102": [8.82, 7.95, 3.25], "Ta104": [6.95, 1.73, 5.51], "Pd105": [4.93, 0.33, 4.43]}}]}